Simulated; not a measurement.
{"title": "The resistivity that dilute N adds to Al3Lu", "method": "Plane-wave PAW DFT in our DFT code, at 570 eV with a Fermi–Dirac smearing of 0.1 eV. In a small cell of 64 sites, r²SCAN relaxed each defect from one or more shaken starts with no symmetry, and the lowest end was searched for lower electronic and magnetic states in each functional but LAK, which is run without spin, and only where r²SCAN finds no moment. A moment that gains under 0.01 eV is dropped. That form, and up to two within 0.2 eV of it, were then relaxed with their symmetry held in a large cell of 216 sites at the crystal's own lattice, which chose between them. The resistivity is that of a lone defect in the infinite metal, to all orders in the large cell's self-consistent potential (on 3×3×3 k-points), and is averaged over its equivalent sites and orientations. One at.% is one defect for each 100 of the crystal's atoms. PBEsol, RPBE and LAK take the same structure, scaled to their own volume of the crystal. It's the cold, dilute limit, with no phonons, clusters or Kondo effect, and with no spin–orbit coupling unless that is named.", "our tests": "In our r²SCAN tests on about ten symmetric defects in six good metals, a denser mesh or a smearing of 0.04 eV changed the resistivity by at most 2%, and a cell of half the size by at most 4% (or 5% for one very weak scatterer). On 28 impurities' places, about twice as many fresh starts of the same kinds found nothing lower by more than about 0.01 eV, but other kinds of start often did. The functionals' spread is no bound on the error. Every guest between the sites also had a separate search, which began with it in a host atom's place. That found a lower form for about one in twelve, all in compounds, and their records give that form or tell of it. About half of all the guests between the sites also had a wider search in VASP, which led to a form lower than ours for about 4% of them, so some of the rest probably have one too. Where H, B, C, N, O, F, P, S, Cl or Ar stands for a host atom, it was also searched from farther off that site. That found a lower form or pair at about one site in five, as their records say. Other guests had that search only in a few roomy hosts. About 600 of the searched sites also had a wider search in VASP, which led to a still lower form or pair at about 4% of them, so some of the rest probably have one too.", "lab check": "This method passed its lab check on elemental metals. The main method differed from the measured residual resistivities of 67 solutes and vacancies, in 12 elemental metals, by 30% on average, where our limit for passing is 35%. The 6 vacancies were off by a factor of 1.6 on average (5 too high), and the 12 solutes in cobalt by a factor of 1.6 on average (11 too low). The worst was a magnetic solute, too low by a factor of 4.9 in r²SCAN, but within a quarter in three other functionals. The main method differed from 6 less certain values, among them Ru's only two, by a factor of 2.3 on average. We found no measurement for Rh, Ir or a compound.", "host": {"formula": "Al3Lu", "structure": "L12", "space group": "Pm-3m (221)", "a, b and c in r²SCAN, Å": [4.161, 4.161, 4.161]}, "defects": [{"defect": "N between the sites", "the added resistivity in the dilute limit, in µΩ·cm per at.%, as a mean over directions": {"r²SCAN": 16.2, "PBEsol": 14.8, "RPBE": 13.2, "LAK": 15.9}, "the methods' range, as % of their mean": 20, "that resistivity from the small cell, in r²SCAN": {"relaxed": 16.3}, "the relaxed defect, in r²SCAN": {"nearest atoms' distances from it, Å (and those of their sites in the perfect crystal)": ["4 Al at 2.03 (2.08)", "2 Lu at 2.23 (2.08)"], "largest move of a host atom, Å": 0.15, "swelling of the crystal at a fixed number of sites, Å³, from the stress": 6.5, "Bader charge, e": -2.68, "host atoms' median Bader charges, e": {"Lu": 1.15, "Al": -0.38}}, "search": {"starts": 7, "of which ended in this form": 2, "next lowest ends, in r²SCAN": [{"eV higher, in the small cell": 0.46, "nearest atoms": {"Al": 3, "Lu": 1}, "shortest distance, Å": 1.84}, {"eV higher, in the small cell": 0.56, "nearest atoms": {"Al": 4}, "shortest distance, Å": 1.84}]}}, {"defect": "N bound to a vacancy on the Lu site", "the added resistivity in the dilute limit, in µΩ·cm per at.%, as a mean over directions": {"r²SCAN": 24.2, "PBEsol": 22.7, "RPBE": 21.1, "LAK": 23.9}, "the methods' range, as % of their mean": 13, "that resistivity from the small cell, in r²SCAN": {"relaxed": 24.0, "with the host's atoms left on their sites": 25.0}, "the relaxed defect, in r²SCAN": {"nearest atoms' distances from it, Å (and those of their sites in the perfect crystal)": ["4 Al at 1.97 (2.08)", "1 Lu at 2.31 (2.21)"], "largest move of a host atom, Å": 0.17, "distance from the site's middle, Å": 1.95, "swelling of the crystal at a fixed number of sites, Å³, from the stress": -6.3, "Bader charge, e": -2.7, "host atoms' median Bader charges, e": {"Lu": 1.16, "Al": -0.39}}, "search": {"starts": 6, "of which ended in this form": 3, "next lowest ends, in r²SCAN": [{"eV higher, in the small cell": 0.54, "nearest atoms": {"Al": 3, "Lu": 1}, "shortest distance, Å": 1.83}, {"eV higher, in the small cell": 1.57, "nearest atoms": {"Al": 4}, "shortest distance, Å": 1.89}]}}, {"defect": "N bound to a vacancy on the Al site", "the added resistivity in the dilute limit, in µΩ·cm per at.%, as a mean over directions": {"r²SCAN": 19.8, "PBEsol": 18.8, "RPBE": 18.4, "LAK": 19.7}, "the methods' range, as % of their mean": 7, "that resistivity from the small cell, in r²SCAN": {"relaxed": 20.1, "with the host's atoms left on their sites": 22.5}, "the relaxed defect, in r²SCAN": {"nearest atoms' distances from it, Å (and those of their sites in the perfect crystal)": ["1 Al at 1.92 (1.89)", "2 Al at 1.96 (2.09)", "2 Lu at 2.21 (2.09)"], "largest move of a host atom, Å": 0.23, "distance from the site's middle, Å": 2.27, "swelling of the crystal at a fixed number of sites, Å³, from the stress": 6.5, "Bader charge, e": -2.46, "host atoms' median Bader charges, e": {"Lu": 1.15, "Al": -0.39}}, "search": {"starts": 9, "of which ended in this form": 2, "next lowest ends, in r²SCAN": [{"eV higher, in the small cell": 1.09, "nearest atoms": {"Al": 3}, "shortest distance, Å": 1.88}, {"eV higher, in the small cell": 1.61, "nearest atoms": {"Al": 3, "Lu": 3}, "shortest distance, Å": 1.98}]}}], "where it sits": {"about": "Each place's energy over the lowest one's, in eV, with any host atom that it replaces returned to the crystal. Vibrations are left out, and this doesn't say how much dissolves. The energies depend on the host's chemical potentials, and are given at the two outer bounds, where one of its own point defects costs nothing. A compound that forms a second phase first can stop an eV or more short of either. A functional is left out if those defects lack it, or if in it they would form by themselves. A place that is lowest at both bounds is lowest at any composition, and otherwise these don't settle it.", "at the bound that is rich in Al": {"between the sites": {"r²SCAN": 0.37, "PBEsol": 0.12, "RPBE": 0.21}, "bound to a vacancy on the Lu site": {"r²SCAN": 0.0, "PBEsol": 0.0, "RPBE": 0.0}, "bound to a vacancy on the Al site": {"r²SCAN": 1.36, "PBEsol": 1.25, "RPBE": 1.01}}, "at the bound that is rich in Lu": {"between the sites": {"r²SCAN": 0.01, "PBEsol": 0.0, "RPBE": 0.03}, "bound to a vacancy on the Lu site": {"r²SCAN": 2.67, "PBEsol": 2.66, "RPBE": 2.31}, "bound to a vacancy on the Al site": {"r²SCAN": 0.0, "PBEsol": 0.2, "RPBE": 0.0}}, "halfway between those": {"between the sites": {"r²SCAN": 0.0, "PBEsol": 0.0, "RPBE": 0.0}, "bound to a vacancy on the Lu site": {"r²SCAN": 1.15, "PBEsol": 1.27, "RPBE": 1.03}, "bound to a vacancy on the Al site": {"r²SCAN": 0.49, "PBEsol": 0.66, "RPBE": 0.39}}}, "series": ["The resistivity of N between the sites in conductors for wiring", "The resistivity of foreign atoms between the sites of Al3Lu", "The resistivity of N in place of an atom in conductors for wiring", "The resistivity of foreign atoms on the Lu site of Al3Lu", "The resistivity of foreign atoms on the Al site of Al3Lu"], "structures, in r²SCAN": {"crystal": {"primitive vectors, Å": [[4.1607, 0.0, 0.0], [0.0, 4.1607, 0.0], [0.0, 0.0, 4.1607]], "atoms, Å": ["Lu 0 0 0", "Al 0 2.0803 2.0803", "Al 2.0803 2.0803 0", "Al 2.0803 0 2.0803"], "supercell, in primitive vectors": [[3, 0, 3], [0, 3, 3], [-3, -3, 0]]}, "N between the sites": {"place in the crystal, Å": [0.0, 0.0, 2.08], "nearest atoms, from there": ["N 0 0 0", "Al 0 2.034 0", "Al 2.034 0 0", "Al 0 -2.034 0", "Al -2.034 0 0", "Lu 0 0 -2.231", "Lu 0 0 2.231", "Al -2.088 -2.088 -2.103", "Al -2.088 -2.088 2.103", "Al -2.088 2.088 2.103", "Al 2.088 -2.088 2.103", "Al 2.088 2.088 -2.103", "Al 2.088 2.088 2.103", "Al 2.088 -2.088 -2.103", "Al -2.088 2.088 -2.103", "Lu 4.135 0 -2.078", "Lu -4.135 0 2.078", "Lu 0 4.135 -2.078", "Lu 0 -4.135 2.078", "Lu 0 4.135 2.078", "Lu 0 -4.135 -2.078", "Lu 4.135 0 2.078", "Lu -4.135 0 -2.078"]}, "N bound to a vacancy on the Lu site": {"place in the crystal, Å": [0.0, 0.0, 0.0], "nearest atoms, from there": ["N 0 -1.953 0", "Al -1.967 -1.952 0", "Al 0 -1.952 -1.967", "Al 0 -1.952 1.967", "Al 1.967 -1.952 0", "Al 0 2.013 2.013", "Al 2.013 2.013 0", "Al 0 2.013 -2.013", "Al -2.013 2.013 0", "Al 2.055 0.036 2.055", "Al 2.055 0.036 -2.055", "Al -2.055 0.036 -2.055", "Al -2.055 0.036 2.055", "Lu 4.159 0.003 0", "Lu 0 0.003 4.159", "Lu 0 0.003 -4.159", "Lu -4.159 0.003 0", "Lu 0 4.163 0", "Lu 0 -4.263 0"]}, "N bound to a vacancy on the Al site": {"place in the crystal, Å": [0.0, 2.08, 2.08], "nearest atoms, from there": ["N 0 -2.269 0", "Al 1.93 -1.912 0", "Al -1.93 -1.912 0", "Al 2.084 2.026 0", "Al -2.084 2.026 0", "Lu 0 2.068 -2.078", "Lu 0 2.068 2.078", "Al -2.08 0.024 2.123", "Al 2.08 0.024 -2.123", "Al 2.08 0.024 2.123", "Al -2.08 0.024 -2.123", "Lu 0 -2.094 -2.199", "Lu 0 -2.094 2.199", "Al 0 4.121 0", "Al 4.183 0.03 0", "Al -4.183 0.03 0", "Al 0 0.025 4.184", "Al 0 0.025 -4.184", "Al 0 -4.193 0", "Lu 4.114 -2.075 -2.061", "Lu -4.114 -2.075 2.061", "Lu 4.114 -2.075 2.061", "Lu -4.114 -2.075 -2.061", "Al 2.081 4.153 -2.074", "Al 2.081 4.153 2.074", "Al -2.081 4.153 -2.074", "Al -2.081 4.153 2.074"]}}, "run_times": ["r²SCAN relaxation of the perfect crystal in our DFT code (4 atoms): 10 s on 8 vCPUs (AMD EPYC).", "r²SCAN relaxations from several starts, without symmetry, in our DFT code, 3 runs (64 to 65 atoms): 670 to 2,637 s each on 16 vCPUs (AMD EPYC, Intel Xeon Platinum 8488C).", "r²SCAN search for lower electronic states in our DFT code, 3 runs (64 to 65 atoms): 103 to 311 s each on 16 vCPUs (AMD EPYC, Intel Xeon, Intel Xeon Platinum 8488C).", "PBEsol stresses of the perfect crystal, for its volume, in our DFT code (4 atoms): 12 s on 8 vCPUs (AMD EPYC).", "PBEsol search for lower electronic states in our DFT code, 3 runs (64 to 65 atoms): 85 to 225 s each on 16 vCPUs (AMD EPYC, Intel Xeon).", "RPBE stresses of the perfect crystal, for its volume, in our DFT code (4 atoms): 13 s on 8 vCPUs (AMD EPYC).", "RPBE search for lower electronic states in our DFT code, 3 runs (64 to 65 atoms): 72 to 210 s each on 16 vCPUs (AMD EPYC, AMD EPYC 9755).", "r²SCAN relaxation in our DFT code, 2 runs (216 to 217 atoms): 139 to 400 s each on 16 vCPUs (AMD EPYC).", "r²SCAN residual resistivity in our DFT code, 8 runs (64 to 217 atoms): 69 to 800 s each on 16 vCPUs (AMD EPYC, AMD EPYC 9755, Intel Xeon, Intel Xeon 6975P-C, Intel Xeon Platinum 8488C).", "PBEsol residual resistivity in our DFT code, 2 runs (216 to 217 atoms): 195 to 474 s each on 16 vCPUs (AMD EPYC, Intel Xeon 6975P-C).", "RPBE residual resistivity in our DFT code (217 atoms): 955 s on 16 vCPUs (Intel Xeon).", "LAK stresses of the perfect crystal, for its volume, in our DFT code (4 atoms): 23 s on 8 vCPUs (Intel Xeon).", "LAK residual resistivity in our DFT code (217 atoms): 253 s on 16 vCPUs (AMD EPYC).", "r²SCAN single point on the perfect supercell in our DFT code, 2 runs (64 to 216 atoms): 11 to 48 s each on 16 vCPUs (AMD EPYC).", "PBEsol single point on the perfect supercell in our DFT code (216 atoms): 58 s on 16 vCPUs (AMD EPYC 9755).", "RPBE single point on the perfect supercell in our DFT code (216 atoms): 44 s on 16 vCPUs (Intel Xeon).", "r²SCAN stresses of the perfect crystal, for its volume, in our DFT code (4 atoms): 24 s on 8 vCPUs (Intel Xeon).", "RPBE residual resistivity in our DFT code, in which at least one calculation stopped for want of memory, 2 runs: 228 to 530 s each on 16 vCPUs (AMD EPYC, Intel Xeon).", "RPBE residual resistivity in our DFT code, 2 runs (216 atoms): 25 to 26 s each on one H100.", "LAK residual resistivity in our DFT code, in which at least one calculation stopped for want of memory, 2 runs: 365 to 700 s each on 16 vCPUs (Intel Xeon, Intel Xeon Platinum 8488C).", "LAK residual resistivity in our DFT code, 2 runs (216 atoms): 31 to 33 s each on one H100.", "r²SCAN relaxation in our DFT code, in which at least one calculation stopped for want of memory: 771 s on 16 vCPUs (AMD EPYC 9755).", "r²SCAN relaxation in our DFT code (216 atoms): 32 s on one H100.", "PBEsol residual resistivity in our DFT code, in which at least one calculation stopped for want of memory: 208 s on 16 vCPUs (AMD EPYC).", "PBEsol residual resistivity in our DFT code (216 atoms): 23 s on one H100."]}